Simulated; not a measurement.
{"formula": "Ba2BiSbO6", "space_group": "Fm-3m", "property": "band gap", "method": {"name": "HSE06, without phonons or spin–orbit coupling, but for the values that name the coupling", "program": "dft", "known_error": "In our tests on 56 compounds of Tl, Pb or Bi, HSE06 without spin–orbit coupling missed the measured gap by 0.5 eV on average, and was usually too wide."}, "notes": ["HSE06's band edges were sought on its k-mesh, at points where the ground state's bands lie at or near their edges, and where its own levels pointed to a narrower gap. So a place that symmetry doesn't fix is usually taken from those bands, and is only rough.", "The change that spin–orbit coupling makes to the gap is from HSE06 made self-consistent with it.", "In our tests on 16 gaps under 4 eV, HSE06 with the coupling was 0.2 eV narrower than measured on average, and it can be 1 eV narrower in an ionic crystal.", "Coordinates of k are in the reciprocal axes of the conventional cell.", "The remaining notes are on the crystal's structure and ground state.", "A measured crystal that otherwise matches it is reported with a distortion to a lower symmetry, which the calculated one lacks.", "A real form can lie above another if it is made at high pressure or temperature. DFT can also misrank two forms, as r²SCAN puts rutile above anatase, and hcp Co above bcc."], "caution": "The crystal's structure or ground state is in some doubt; see the notes after the results.", "structure": {"cell": {"a": 8.578}, "sites": [["Ba", "8c", 0.25, 0.25, 0.25], ["Bi", "4a", 0, 0, 0], ["Sb", "4b", 0.5, 0.5, 0.5], ["O", "24e", 0.2678, 0, 0]], "relaxed_in": "r²SCAN", "starting_structure": "a calculated one from the Materials Project"}, "values": {"band_gap_eV": 2.72, "gap_type": "indirect", "valence_top_at": "X", "conduction_bottom_at": "L", "least_direct_gap_eV": 4.02, "least_direct_gap_at": "near k = (0.62, 0.44, 0.44)", "band_gap_with_spin_orbit_eV": 2.44, "least_direct_gap_with_spin_orbit_eV": 3.74}, "ground_state": {"method": "r²SCAN", "program": "dft", "energy_above_hull_meV_per_atom": 7, "band_gap_eV": 2.21, "band_gap_with_spin_orbit_eV": 1.94, "magnetic_order": "none"}, "notes_on_the_results": {"notes": ["The remaining notes are on the crystal's structure and ground state.", "The crystal lies 7 meV per atom above another structure of this formula, a measured one (COD 2100574) in space group R-3."]}, "run_times": {"this_property": ["HSE06 single point with band energies, 2 runs (10 atoms): 6 s (3×3×3 k-mesh, bands at 3 k-points) and 15 s (4×4×4 k-mesh, bands at 1 k-point) on 16 vCPUs (AMD EPYC).", "HSE06+SOC single point with band energies (10 atoms, 3×3×3 k-mesh, bands at 3 k-points): 38 s on 16 vCPUs (AMD EPYC).", "Together these used 16 vCPU-minutes."]}}